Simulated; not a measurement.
{"formula": "GeTaF7", "space_group": "P2_1", "property": "vacancy", "of": {"defect": "Ge vacancy", "charge": 0}, "method": {"name": "r²SCAN+rVV10 supercell, relaxed in a fixed cell", "program": "dft", "known_error": "In 25 pure metals the vacancy's energy was 0.3 eV from the measured one on average and up to 1.1 eV off, and five vacancies other than O's in compounds with a gap were 0.2 to 1.1 eV too low; no alloy or metallic compound was checked, and of magnetic compounds only two oxides, whose O vacancies were 0.3 and 0.9 eV too high."}, "notes": ["Only the neutral defect was calculated, though in a crystal with a gap a charged one may cost less.", "The values leave out spin–orbit coupling.", "The remaining notes are on the crystal's structure and ground state.", "The gap of a halide in r²SCAN+rVV10 is typically 25 to 35% too narrow, by our tests."], "structure": {"cell": {"a": 4.871, "b": 7.359, "c": 6.556, "beta": 93.13}, "sites": [["Ge", "2a", 0.0981, 0, 0.1735], ["Ta", "2a", 0.4568, 0.4606, 0.2991], ["F", "2a", 0.1553, 0.4478, 0.4634], ["F", "2a", 0.1969, 0.6088, 0.137], ["F", "2a", 0.2188, 0.2554, 0.1529], ["F", "2a", 0.306, 0.7593, 0.6815], ["F", "2a", 0.3282, 0.1691, 0.6996], ["F", "2a", 0.3783, 0.9759, 0.403], ["F", "2a", 0.3959, 0.9479, -0.0052]], "relaxed_in": "r²SCAN+rVV10", "starting_structure": "a guess, made by putting other elements into another crystal's structure, and relaxing or resizing it with learned potentials"}, "values": {"formation_energy_with_its_atom_put_in_its_element_eV": null, "element_as": null, "change_of_net_moment_muB": null}, "ground_state": {"method": "r²SCAN+rVV10", "program": "dft", "energy_above_hull_meV_per_atom": 0, "magnetic_order": "none"}, "notes_on_the_results": {"notes": ["Its energy isn't settled. Of the 65 atoms over 5.1 Å away, it moves 12 by more than the 0.5 Å that is allowed. The largest such move is F's 2.60 Å, so the supercell may be too small for it, or the crystal unstable. With the atom put back, the supercell doesn't return to the crystal's state, but stays 1.29 eV above it. In a supercell of 108 atoms that repeats every 11.2 Å, the calculation gave 1.66 eV for the vacancy, against Ge (space group Fd-3m). Relaxed again without the vacancy, the supercell stays 1.29 eV above the undistorted crystal, so the vacancy is set against the undistorted one, with only 0.05 eV taken off for that. A lone vacancy's energy in this crystal may be very different, so nothing here counts as a value. A learned potential (PET-OMat) gave DFT its first guess. Three further starting structures for DFT had a new bond between two of the vacancy's anions. Those gave no clearly lower form."]}, "run_times": {"this_property": ["The learned potential PET-OMat, relaxations of a supercell with a vacancy (107 atoms, 1 defect position): 4.0 min on 16 vCPUs (AMD EPYC).", "r²SCAN+rVV10 relaxation in a fixed cell, 6 runs (9 k-points): from 3.5 min (107 atoms, 17 steps) to 7.4 min (107 atoms, 21 steps) on 16 vCPUs, summing to 34 min.", "r²SCAN+rVV10 single point, 13 runs: from 42 s (107 atoms, 12 k-points) to 2.1 min (107 atoms, 9 k-points, spin-polarised) on 16 vCPUs, summing to 17 min.", "r²SCAN+rVV10 single point, 2 runs (18 atoms): 15 s (54 k-points) and 20 s (72 k-points) on 4 vCPUs (Intel Xeon).", "Together these used 15 vCPU-hours.", "Its runs, timed or not, include those on the perfect crystal, but not any shared ones behind its element's energy."]}}